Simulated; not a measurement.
{"material": "amorphous Ge₄₄Sb₁₄Se₂₉Te₁₃", "nominal_atomic_percent": {"Ge": 44.0, "Sb": 14.0, "Se": 29.0, "Te": 13.0}, "how_its_cells_were_made": "A learned potential (a NEP) cooled 6 melts of about 100 atoms (starting temperature 1200 K) at 0.7 K/ps, under 0.3 GPa, and another, PET-MAD, annealed them. VASP, in r²SCAN+rVV10 without spin, then relaxed each glass's atoms and volume at 0 K. The melts were cooled under a load, which was chosen to bring six trial glasses near their measured densities. So fast a quench leaves more disorder than a real glass has, and the composition may really crystallise or unmix.", "cell": "Number 1 of 6. One cell's values scatter about the glass's.", "atoms_in_the_cell": {"Ge": 44, "Sb": 14, "Se": 29, "Te": 13}, "structure": {"method": "A learned potential's quench, last relaxed in r²SCAN+rVV10 by our DFT code.", "cubic_cell_side_angstrom": 14.071, "positions_angstrom": {"Ge": [[11.83, 8.59, 3.6], [0.52, 3.02, 12.37], [0.13, 0.81, 13.33], [3.75, 3.83, 5.73], [9.47, 7.32, 4.05], [7.29, 6.74, 10.68], [6.78, 10.67, 13.32], [5.63, 0.31, 13.43], [8.46, 8.0, 7.36], [10.56, 3.44, 11.84], [10.47, 4.06, 1.75], [12.65, 4.46, 12.63], [9.35, 5.42, 10.96], [3.05, 10.76, 2.25], [7.84, 6.84, 0.32], [12.91, 11.4, 11.82], [4.27, 13.2, 9.14], [1.49, 6.84, 12.77], [3.74, 2.62, 7.94], [2.28, 13.28, 2.63], [10.74, 0.09, 4.32], [1.25, 1.82, 3.02], [1.39, 3.41, 10.12], [9.39, 10.1, 8.45], [14.05, 9.83, 3.99], [12.5, 5.21, 0.94], [11.17, 13.25, 8.46], [6.9, 3.86, 2.98], [5.15, 7.21, 5.08], [5.94, 9.99, 9.54], [7.04, 3.51, 13.24], [1.32, 11.9, 7.23], [8.61, 5.58, 2.36], [13.54, 6.41, 11.43], [1.67, 8.72, 2.57], [10.31, 2.43, 3.62], [8.25, 2.47, 6.49], [8.71, 11.43, 4.9], [10.16, 2.07, 9.81], [7.16, 12.09, 2.37], [0.52, 8.24, 0.47], [2.32, 6.38, 3.2], [0.51, 5.57, 9.4], [10.72, 13.79, 12.5]], "Sb": [[4.98, 12.63, 5.37], [3.49, 8.07, 11.44], [2.97, 11.05, 12.05], [1.36, 1.46, 8.27], [13.17, 13.65, 5.33], [2.39, 4.38, 13.68], [3.96, 4.25, 10.08], [2.9, 6.73, 8.91], [12.4, 7.09, 6.85], [12.01, 7.88, 0.92], [11.69, 8.31, 11.32], [0.83, 4.41, 2.01], [9.43, 2.38, 14.01], [5.81, 5.95, 12.77]], "Se": [[5.56, 12.23, 10.95], [13.8, 2.06, 4.9], [7.66, 12.97, 0.0], [13.32, 4.79, 7.54], [10.72, 6.74, 9.47], [3.63, 11.18, 8.02], [0.95, 9.63, 6.14], [6.55, 1.75, 11.68], [5.38, 13.71, 2.98], [7.25, 11.17, 7.82], [2.41, 5.84, 5.6], [9.89, 6.55, 13.09], [5.42, 0.86, 7.86], [6.55, 6.79, 8.4], [4.34, 10.29, 0.12], [9.86, 6.29, 6.28], [8.45, 3.43, 8.86], [12.92, 6.55, 4.38], [10.46, 3.28, 5.79], [3.53, 2.49, 3.84], [8.01, 1.77, 3.33], [9.85, 12.49, 2.85], [9.39, 13.87, 10.22], [10.78, 11.31, 12.8], [12.02, 1.53, 8.46], [2.43, 13.34, 5.44], [13.14, 13.75, 11.32], [2.47, 0.16, 10.26], [7.53, 8.46, 5.08]], "Te": [[6.29, 4.63, 5.47], [13.69, 12.29, 2.89], [0.55, 10.8, 13.76], [2.52, 14.0, 13.87], [4.8, 6.59, 2.41], [10.92, 10.29, 5.99], [7.91, 9.26, 1.27], [5.34, 2.77, 1.07], [12.43, 1.1, 1.05], [9.19, 13.76, 6.45], [4.72, 10.12, 4.14], [13.3, 10.07, 9.64], [8.17, 9.2, 11.07]]}}, "density": {"method": "The volume that VASP's r²SCAN+rVV10 gave after the learned potential's quench.", "known_error": "It was about 4% under the measured density in 32 chalcogenide glasses and films.", "g_per_cm3": 5.27}, "thermal_conductivity": {"method": "Calculated by the harmonic theory of Allen and Feldman, in r²SCAN+rVV10 without spin, by our plane-wave PAW DFT code. That relaxed the cell's atoms again at its volume, to 0.003 eV/Å, and found its force constants by perturbation theory, at 300 eV and Γ. They were interpolated to 4×4×4 wavevectors. The long-ranged forces of the Born charges are left out in this cell, where the filled and empty levels at that k-point, which may be a defect's, lie within 0.5 eV, and the levels there are smeared by 0.05 eV. A mode's diffusivity sums its couplings to the others by the heat flux, and we gave that sum's delta function a Gaussian's standard deviation of 0.38 meV, which is four spacings of the lower half of the modes. The modes have Bose–Einstein statistics, and the structure is frozen at every temperature. Anharmonicity, the long free paths of sound waves, any electrons' heat and a film's interfaces are left out.", "known_error": "It usually reads low, and it failed its check on changes. For about 35 chalcogenide glasses and films at room temperature, it gave a median of about 0.75 of the measured value, and 0.6 to 1.15 for eight in ten. Most bulk selenides read about 0.7, as did Ge₂Sb₂Te₅, the best-measured film, while one laboratory's films and two Te-rich glasses mostly read high. It followed the changes among bulk Ge–Ga–Se glasses, but among like tellurides it did worse than assuming none. Other temperatures are unchecked, and many such glasses soften or crystallise below 600 K.", "at_300_k_w_per_m_k": 0.196, "along_x_y_and_z_at_300_k_w_per_m_k": [0.166, 0.209, 0.212], "by_temperature_w_per_m_k": {"100 K": 0.177, "150 K": 0.188, "200 K": 0.192, "250 K": 0.194, "300 K": 0.196, "400 K": 0.197, "500 K": 0.198, "600 K": 0.198}}, "run_times": ["r²SCAN+rVV10 relaxation, perturbation theory and Allen–Feldman sums in our DFT code (100 atoms): 885 s on 16 vCPUs (AMD EPYC)."]}